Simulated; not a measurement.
{"formula": "CdSnO3", "space_group": "R-3", "property": "spin–orbit splittings at the band edges", "method": {"name": "r²SCAN with spin–orbit coupling", "program": "dft", "known_error": "In our tests on 11 semiconductors with no atom heavier than tellurium, r²SCAN's split-off energies were typically 5% under the measured ones (in Carrier and Wei, arXiv:cond-mat/0403409), while its gaps are usually too narrow, and its spin splittings have had only one test against measurement (Sakano et al., arXiv:1205.3005)."}, "notes": ["The bands, and so the gap, were made self-consistent with spin–orbit coupling, with no atom moved.", "The crystal has an inversion, which with time reversal keeps every level twofold, so no band's spins are split.", "Coordinates of k are in the reciprocal axes of the conventional cell.", "The remaining notes are on the crystal's structure and ground state.", "The gap of an oxide of Zn, Cd, In or tetravalent Sn in r²SCAN is often half the real one."], "structure": {"cell": {"a": 5.476, "c": 15.021}, "sites": [["Cd", "6c", 0, 0, 0.1343], ["Sn", "6c", 0, 0, 0.3458], ["O", "18f", 0.0202, 0.3847, 0.9235]], "relaxed_in": "r²SCAN", "starting_structure": "a calculated one from the Materials Project"}, "values": {"r²SCAN_gap_without_the_coupling_eV": 1.8, "r²SCAN_gap_with_the_coupling_eV": 1.8, "valence_top_at": "near k = (0.23, −0.08, 0.44)", "conduction_bottom_at": "Γ", "valence_spin_splitting_meV": 0, "valence_spin_splitting_coefficient_α_eV_Å": 0, "conduction_spin_splitting_meV": 0, "conduction_spin_splitting_coefficient_α_eV_Å": 0}, "measured": ["Measured: band gap 3.07 eV (ilmenite)."], "ground_state": {"method": "r²SCAN", "program": "dft", "energy_above_hull_meV_per_atom": 1, "magnetic_order": "none"}, "notes_on_the_results": {"notes": ["Without the coupling, neither edge is a threefold level that lies clear of the other bands, so no split-off energy is given."]}, "run_times": {"this_property": ["r²SCAN+SOC single point with band energies (10 atoms, 81 k-points, with a search for the band edges over many further k-points): 12 s on 16 vCPUs (AMD EPYC)."]}}